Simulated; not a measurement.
{"formula": "Fr3MnO4", "space_group": "Imm2", "property": "band gap", "method": {"name": "HSE06, without phonons or spin–orbit coupling, but for the values that name the coupling", "program": "dft", "known_error": "In our tests on 44 magnetic insulators of 3d metals, HSE06 missed the measured gap, mostly an edge of absorption, by 0.7 eV on average, and was usually too wide."}, "notes": ["Whether the gap is direct is judged in the zone of the magnetic cell, which is twice as large as the crystal's primitive cell and folds its bands.", "Excitations within a partly filled d shell can absorb light far below this gap.", "That is with the moments along c, and is only an estimate, since a magnet's band edges may be other states in the two methods.", "The remaining notes are on the crystal's structure and ground state.", "Nearly all the compounds of Fr from which the hull is built are copies of like elements' compounds, so a missing competing phase is likelier than usual.", "r²SCAN+U+rVV10 can choose the wrong magnetic order, or give one to a crystal that really has none."], "caution": "The crystal's structure or ground state is in some doubt; see the notes after the results.", "structure": {"cell": {"a": 6.367, "b": 8.905, "c": 6.802}, "sites": [["Fr", "2a", 0, 0, 0], ["Fr", "4d", 0, 0.2413, 0.4886], ["Mn", "2b", 0, 0.5, 0.0374], ["O", "4c", 0.2844, 0, 0.6846], ["O", "4d", 0, 0.3419, 0.8988]], "relaxed_in": "r²SCAN+U+rVV10 (U = 1.7 eV on Mn)", "starting_structure": "a guess, made by putting other elements into another crystal's structure, with its cell estimated from like compounds, by learned potentials and a fit to DFT's volumes"}, "values": {"band_gap_eV": 3.77, "gap_type": "indirect", "least_direct_gap_eV": 3.8, "band_gap_with_spin_orbit_eV": 3.75, "sizes_of_the_largest_moments_within_atomic_spheres_μB": {"Mn": 1.58}}, "ground_state": {"method": "r²SCAN+U+rVV10", "program": "dft", "energy_above_hull_meV_per_atom": 0, "band_gap_eV": 2.41, "band_gap_with_spin_orbit_eV": 2.39, "magnetic_order": "antiferromagnetic", "kind_of_order_is_decided_in_this_method": false}, "notes_on_the_results": {"notes": ["The gap with spin–orbit coupling is HSE06's, less the 0.02 eV that the coupling takes from the gap in r²SCAN+U+rVV10 on this structure.", "The remaining notes are on the crystal's structure and ground state.", "An estimate puts this formula's other structure higher. It rests on a stored DFT result in the DFT code's r²SCAN+U, shifted by a fit to the scale of the DFT code's r²SCAN+U+rVV10. Only the shift depends on a structure that a learned potential relaxed.", "The magnetic order is undecided, since the lowest states are too close to rank with confidence.", "The gap depends on the order: in r²SCAN+U+rVV10 and on the same k-points, another state, with a net moment of 2.0 μB per formula unit, has a gap that is 0.16 eV narrower."]}, "run_times": {"this_property": ["HSE06 single point with band energies (16 atoms, 18 k-points, bands at 6 k-points, spin-polarised): 66 s on 32 vCPUs (Intel Xeon)."]}}